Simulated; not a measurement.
{"formula": "Ni3Sn2S2", "space_group": "R-3m", "property": "band gap", "method": {"name": "HSE06, without phonons or spin–orbit coupling, but for the values that name the coupling", "program": "dft", "known_error": "In our tests HSE06 closed several narrow gaps, of up to 0.3 eV, and an optical one of 0.75 eV. A zero can also be false where the real crystal has a lower symmetry."}, "notes": ["The calculation keeps the crystal's symmetry, so it could miss a gap that needs orbitals or charges to order, or atoms to pair."], "structure": {"cell": {"a": 5.503, "c": 13.048}, "sites": [["Ni", "9d", 0.5, 0, 0.5], ["Sn", "3a", 0, 0, 0], ["Sn", "3b", 0, 0, 0.5], ["S", "6c", 0, 0, 0.2794]], "relaxed_in": "r²SCAN", "starting_structure": "a measured one from the Crystallography Open Database"}, "values": {"band_gap_eV": 0.0, "band_gap_with_spin_orbit_eV": 0.0}, "measured": ["Measured: band gap 0 eV (metallic, no gap)."], "ground_state": {"method": "r²SCAN", "program": "dft", "energy_above_hull_meV_per_atom": 0, "band_gap_eV": 0.0, "band_gap_with_spin_orbit_eV": 0.0, "magnetic_order": "none"}, "notes_on_the_results": {"notes": ["When HSE06 is made self-consistent with spin–orbit coupling, there is still no gap."]}, "run_times": {"this_property": ["HSE06 single point with band energies (7 atoms, 5×5×5 k-mesh, bands at 7 k-points): 86 s on 16 vCPUs (Intel Xeon).", "HSE06 single point (7 atoms, 5×5×5 k-mesh): 51 s on 16 vCPUs (Intel Xeon).", "r²SCAN+SOC single point with band energies (7 atoms, 6×6×6 k-mesh, with a search for the band edges): 68 s on 16 vCPUs (AMD EPYC).", "HSE06+SOC single point with band energies (7 atoms, 5×5×5 k-mesh, bands at 1 k-point): 1.7 min on 16 vCPUs (AMD EPYC).", "Together these used 82 vCPU-minutes."]}}